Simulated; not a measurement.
{"formula": "LaSc3(BO3)4", "space_group": "C2/c", "property": "surface energy and band edges", "of": {"face": "(1 0 -2)", "termination": "half a plane of B4O12, with LaSc3 at 1.33 Å beneath it as cut"}, "method": {"name": "r²SCAN on a slab, with HSE06 for the band edges that are marked so", "program": "dft", "known_error": "In our tests on ten faces, ionisation energies were on average 0.4 eV off in HSE06 and 0.8 in r²SCAN, and up to 1.1 and 1.7 too low (MgO), and seven faces' affinities 0.3 and 0.4 eV off on average, and up to 0.9 and 1.2; the surface energy is untested."}, "notes": ["The band edges are the crystal's own, and leave out the face's states in the gap.", "The cut leaves half of one plane on each side, and a face that ends in a whole plane can have very different values.", "The cut breaks 12.0 Sc–O (2.04 to 2.14 Å) and 2.4 La–O (2.46 Å) bonds per nm², for the two new faces together.", "The slab is bare and stoichiometric. A learned potential (PET-OMat) chose its cut and starting positions, from which r²SCAN relaxed it, with its middle held. A reconstruction may have been missed.", "The remaining notes are on the crystal's structure and ground state.", "The gap in r²SCAN is typically 20 to 30% too narrow, by our tests."], "caution": "Some of these results are doubtful; see the notes after them.", "structure": {"cell": {"a": 7.732, "b": 9.886, "c": 12.071, "beta": 105.32}, "sites": [["La", "4e", 0, 0.0372, 0.25], ["Sc", "4e", 0, 0.575, 0.25], ["Sc", "8f", 0.0487, 0.2509, 0.5258], ["B", "8f", 0.2014, 0.3056, 0.2258], ["B", "8f", 0.246, 0.025, 0.0002], ["O", "8f", 0.0684, 0.24, 0.1468], ["O", "8f", 0.0994, 0.0922, 0.9334], ["O", "8f", 0.11, 0.4063, 0.9313], ["O", "8f", 0.1634, 0.2717, 0.7061], ["O", "8f", 0.2025, 0.4428, 0.2417], ["O", "8f", 0.245, 0.1145, 0.4935]], "relaxed_in": "r²SCAN", "starting_structure": "a measured one from the Crystallography Open Database", "slab": {"atoms": 240, "thickness_A": 16.0, "surface_cell": {"a": 9.89, "b": 16.92, "gamma": 90.0}}}, "values": {"surface_energy_J_per_m2": 1.34, "ionisation_energy_eV": 7.57, "electron_affinity_eV": 2.59, "ionisation_energy_hse06_eV": 8.46, "electron_affinity_hse06_eV": 2.02, "gap_at_face_eV": 3.84, "filled_surface_states_above_valence_top_eV": 0.76, "empty_surface_states_below_conduction_bottom_eV": 0.38, "tensile_surface_stress_averaged_over_directions_N_per_m": 0.6, "outer_atoms_move_out_from_slab_middle_A": {"O": {"least": -0.63, "greatest": 0.11}, "B": {"least": -0.24, "greatest": -0.01}}}, "ground_state": {"method": "r²SCAN", "program": "dft", "energy_above_hull_meV_per_atom": 0, "magnetic_order": "none"}, "notes_on_the_results": {"notes": ["Relaxing moves O atoms by up to 1.2 Å, so the values are of a face that has rearranged, and may no longer end as it was cut.", "The remaining notes are on the crystal's structure and ground state.", "The crystal's relaxation began in space group Cc with 40 atoms in the primitive cell, and ended within 0.03 Å of the higher symmetry of space group C2/c."]}, "run_times": {"this_property": ["The learned potential PET-OMat, first guess at the structure, which DFT may not use (40 atoms): 13 s on 4 vCPUs (Intel Xeon).", "The learned potential PET-OMat, screening and relaxations of candidate slabs, 4 runs: from 15 s (at most 128 atoms) to 24 min (at most 128 atoms, 13 faces) on 16 vCPUs (AMD EPYC), summing to 34 min.", "r²SCAN relaxation in a fixed cell, 8 runs (cell with vacuum): from 32 s (40 atoms, 9 k-points, 6 steps) to 3.1 min (240 atoms, 2 k-points, 9 steps) on 16 vCPUs (Intel Xeon), summing to 14 min.", "r²SCAN single point, 15 runs: from 7 s (40 atoms, 48 k-points) to 2.9 min (160 atoms, 6 k-points, cell with vacuum) on 16 vCPUs, summing to 13 min.", "r²SCAN single point (40 atoms, 4 k-points, cell with vacuum): 29 s on 4 vCPUs (Intel Xeon).", "r²SCAN single point with band energies, 4 runs (cell with vacuum): from 37 s (80 atoms, 16 k-points, bands at 20 k-points) to 14 min (240 atoms, 6 k-points, bands at 12 k-points) on 16 vCPUs, summing to 19 min.", "r²SCAN single point with band energies, 2 runs (40 atoms, bands at 1 k-point): 21 s (18 k-points) and 26 s (12 k-points) on 4 vCPUs (Intel Xeon).", "HSE06 single point with band energies (40 atoms, 12 k-points, bands at 1 k-point): 59 s on 16 vCPUs (Intel Xeon).", "HSE06 single point, 4 runs (cell with vacuum): from 49 s (40 atoms, 4 k-points) to 1.9 min (160 atoms, 2 k-points) on 16 vCPUs, summing to 4.7 min.", "Together these used 23 vCPU-hours.", "These runs were for 4 cuts of its faces together."]}}